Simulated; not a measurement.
{"property": "core-level binding energies and their shifts (XPS)", "surface": "bare Mo(110)", "species": "H2Se (hydrogen selenide), after a reaction on the surface. It is split into Se (bonded to the surface's Mo) and 2 × H (bonded to the surface's Mo). Within the adsorbate 2 Se–H bonds opened.", "structure_from": "r²SCAN+rVV10 in our DFT code relaxed it, after a search with a learned potential. That search was for the whole adsorbate and met this product on the way, so other products may lie lower, and the barrier to it wasn't calculated. In that functional it lies at -5.26 eV from the clean slab and the free adsorbate.", "series": ["Core levels of the products of the adsorption of the hydrides of Ge, As, Se and Br on bare Mo(110), changing the element", "Core levels of the products of the adsorption of the hydrides of group 16 on bare Mo(110), changing the element", "Core levels of the products of the adsorption of H2Se on the close-packed faces of bare metals, changing the metal", "Core levels of the products of the adsorption of H2Se on the metals, nitrides and oxides that meet in selective deposition, changing the surface"], "slab": "The slab was cut from the bulk crystal, with 4 atomic layers. The lowest 2 are held at the bulk's places. Here its cell has 64 Mo, Se and 2 H in all, on 1.12 nm², which makes 0.89 of the added species per nm².", "definition": "A binding energy is the energy that takes one electron out of that atom's core shell, with the other electrons relaxed and the nuclei held, as in the main line of an X-ray photoelectron spectrum (XPS). It counts from the Fermi level. For a shift from a gas, the clean face's work function is added. A shift is this line less the other, so that a positive one is a higher binding energy. Its initial-state part is the change in the depth of the shell's Kohn–Sham level without a hole, and its final-state part is the rest, which is negative where the hole is better screened. Satellites, multiplets and vibrations are left out.", "method": "Plane-wave PAW DFT in VASP 6.6.1, in r²SCAN, RPBE and PBEsol, all on that one structure, with a cutoff of 450 eV, real-space projectors, Gaussian smearing of 0.15 eV, a Γ-centred 3×3 mesh, and the Coulomb kernel cut off across the vacuum. The PAW files are Mo_sv, Se_GW and H. Each energy is the difference of two self-consistent total energies, with and without the hole (ΔSCF). The hole is spherical and has no spin, and the rest of the core is frozen. The runs have no spin. The electron goes to the Fermi level. Our own classical correction, for a charge and its mirror image with the calculated dipole, takes out the repulsion of the hole's periodic images. Charges are Bader's, from critic2, and count the hole's own. They're only a rough guide to a shift, since a hole makes its atom's basin swell, and the border between two atoms of one element moves easily. So a species' gain of Bader electrons overstates what the hole draws from the slab, most of all where its atom is bonded to the surface. A bond here is a distance within about 0.4 Å of the sum of two covalent radii.", "scale": "The calculation gives only differences, so each functional is made to match one measured line of each element, which no shift depends on: Se 3d5/2 at 53.1 eV from the Fermi level in 2H-NbSe₂ (as given by Merentsov et al., 2023); Mo 3d5/2 at 227.9 eV from the Fermi level in molybdenum (as given by the X-Ray Data Booklet).", "known_errors": "Our lab check was on faces of metals, clean and with atoms or small molecules. r²SCAN missed 19 measured shifts of the substrate's own top atoms by 0.07 eV on average, or 20% of their mean size (RPBE by 0.06 eV and PBEsol by 0.06 eV), and by 0.1 at most, and had the right sign in 15 of the 15 of 0.2 eV or more. It missed 34 binding energies by 0.20 eV on average, or 0.05% (RPBE by 0.26 eV and PBEsol by 0.27 eV), and by 0.7 at most. In a change of those from one species or surface to another it missed by 0.29 eV, or 23% of the changes' mean size. That met our own marks. It had no case like this one, with such a species on this sort of substrate, so these values' errors may be larger. The scale of Se is set in a metallic crystal, and carries over to other materials less well. On such scales r²SCAN's binding energies of gases were off from measurements by -0.1 to +0.1 eV for Sn, -1.2 to -0.3 eV for Ti, -1.1 to -0.3 eV for Cr, +0.3 to +0.4 eV for Fe and +0.2 to +0.9 eV for Co (at most 0.3%), and no other element was tested. A distance between such a line and another element's has that error too, and shifts between like compounds should be surer. On the molecules by which we chose the PAW files, r²SCAN's shifts differed on average from those of all-electron PySCF, whose whole core relaxes, by 0.03 eV for Se (2%; 2 molecules; 0.03 eV in the final-state part alone) and 0.17 eV for Mo (3%; 4 molecules; 0.04 eV in the final-state part alone). In tests on Al, Cu or Ru, a line moved by 0.02 eV on average and 0.07 at most with the holes twice as far apart, at the same coverage (6 holes, in PBEsol); by 0.01 eV on average and 0.02 at most with a finer k-mesh (6 holes, in PBEsol); by 0.04 eV on average and 0.14 at most with a cutoff of 600 eV and exact projectors (6 holes, in r²SCAN). At the top of a tall species the holes' distance moved one by 0.11 eV. No thicker slab of a metal was tested. No shift of a surface species from a free molecule was checked against measurements, and such a one also has the error of the face's vacuum level. The lines are for this coverage, and include the field of the species in the other cells. In three PBEsol tests outside metals, a quarter of the coverage moved a line by 0.14 to 0.37 eV, or 14 to 27% of the species' change to the vacuum level. A line also depends on its structure: bonds 0.02 Å shorter moved one molecule's Hf 4f by 0.22 eV.", "substrate": {"about": "Its own lines are of a hole in a supercell of 64 atoms of the bulk crystal, at the slab's calculated lattice. The scales' crystals have lattices of their own, so even a pure metal's line can differ a little from the one that sets its scale.", "binding_energy_eV": {"Mo 3d5/2": {"r²SCAN": 227.9, "RPBE": 227.9, "PBEsol": 227.9}}, "clean_face's_work_function_eV": {"r²SCAN": 4.63, "RPBE": 4.45, "PBEsol": 4.74}, "work_function_with_the_species_in_r²SCAN_eV": 4.66}, "lines": [{"line": "Se 3d5/2", "atom": "Se1", "which_is": "Se, bonded to 4 Mo of the surface", "atoms_like_it_with_itself": 1, "bond_lengths_ang": {"surface Mo": [2.52, 2.53, 2.85, 2.85]}, "height_over_the_clean_face's_outermost_heavy_atom_ang": 1.9, "binding_energy_eV": {"r²SCAN": 54.11, "RPBE": 54.06, "PBEsol": 54.04}, "shifts": [{"from": "free H2Se's Se bonded to 2 H", "eV": {"r²SCAN": -3.73, "RPBE": -3.77, "PBEsol": -3.43}, "initial-state_part_in_r²SCAN_eV": 0.41, "final-state_part_in_r²SCAN_eV": -4.14}], "in_r²SCAN": {"bader_charge_without_and_with_the_hole_e": [-0.73, -0.56], "species'_gain_of_bader_electrons_with_the_hole": 0.82, "correction_for_the_hole's_images_already_included_eV": 0.0}}, {"line": "Mo 3d5/2", "atom": "Mo2", "which_is": "surface Mo bonded to 2 H and 10 Mo, and to Se of the species", "atoms_like_it_with_itself": 1, "bond_lengths_ang": {"H": [2.01, 2.01], "Mo": "2.75 to 3.18", "species Se": [2.85]}, "height_over_the_clean_face's_outermost_heavy_atom_ang": 0.1, "binding_energy_eV": {"r²SCAN": 227.98, "RPBE": 227.95, "PBEsol": 227.95}, "shifts": [{"from": "the substrate's own line", "eV": {"r²SCAN": 0.08, "RPBE": 0.05, "PBEsol": 0.05}, "initial-state_part_in_r²SCAN_eV": 0.25, "final-state_part_in_r²SCAN_eV": -0.17}], "in_r²SCAN": {"bader_charge_without_and_with_the_hole_e": [0.4, -0.04], "correction_for_the_hole's_images_already_included_eV": 0.0}}, {"line": "Mo 3d5/2", "atom": "Mo3", "which_is": "surface Mo bonded to H and 10 Mo", "atoms_like_it_with_itself": 4, "bond_lengths_ang": {"H": [1.92], "Mo": "2.65 to 3.14"}, "height_over_the_clean_face's_outermost_heavy_atom_ang": 0.0, "binding_energy_eV": {"r²SCAN": 227.75, "RPBE": 227.73, "PBEsol": 227.73}, "shifts": [{"from": "the substrate's own line", "eV": {"r²SCAN": -0.15, "RPBE": -0.17, "PBEsol": -0.17}, "initial-state_part_in_r²SCAN_eV": -0.06, "final-state_part_in_r²SCAN_eV": -0.09}], "in_r²SCAN": {"bader_charge_without_and_with_the_hole_e": [0.13, -0.32], "range_of_the_like_atoms'_initial-state_shifts_from_this_one_eV": [0.0, 0.05], "correction_for_the_hole's_images_already_included_eV": 0.0}}, {"line": "Mo 3d5/2", "atom": "Mo4", "which_is": "surface Mo bonded to 10 Mo, and to Se of the species", "atoms_like_it_with_itself": 3, "bond_lengths_ang": {"Mo": "2.66 to 3.29", "species Se": [2.53]}, "height_over_the_clean_face's_outermost_heavy_atom_ang": 0.0, "binding_energy_eV": {"r²SCAN": 227.78, "RPBE": 227.75, "PBEsol": 227.75}, "shifts": [{"from": "the substrate's own line", "eV": {"r²SCAN": -0.12, "RPBE": -0.14, "PBEsol": -0.14}, "initial-state_part_in_r²SCAN_eV": -0.01, "final-state_part_in_r²SCAN_eV": -0.11}], "in_r²SCAN": {"bader_charge_without_and_with_the_hole_e": [0.13, -0.32], "range_of_the_like_atoms'_initial-state_shifts_from_this_one_eV": [0.0, 0.07], "correction_for_the_hole's_images_already_included_eV": 0.0}}], "agreement_of_the_functionals": {"shifts_whose_sign_they_agree_on": 3, "shifts_whose_sign_they_disagree_on": 0, "other_shifts_within_0.1_eV_of_zero_in_one_or_more": 1, "their_mean_span": "0.11 eV, or 10% of the shifts' mean size"}, "clean_face's_top_atoms'_binding_energies_in_r²SCAN_eV": ["Mo bonded to 10 Mo, 0.0 Å deep: 227.71", "Mo bonded to 14 Mo, 2.1 Å deep: 228.03"], "structure": {"about": "In Å, with z along the outward normal. The atoms with lines are numbered, and the rest of the species and the slab's nearest atoms follow.", "cell_ang": [[10.891, 0.0, 0.0], [-3.63, 10.268, 0.0], [0.0, 0.0, 19.0]], "atoms": ["Se1 0.00 0.00 0.00", "Mo2 -1.82 1.29 -1.79", "Mo3 0.86 -6.39 -1.91", "Mo4 -0.96 -1.33 -1.92", "H 2.13 -7.27 -0.77", "H -3.32 0.42 -0.77", "Mo 0.94 1.35 -1.92", "Mo -0.03 -7.68 -4.04", "Mo -1.87 -2.57 -4.09", "Mo 1.78 -5.11 -4.05", "Mo -0.03 -3.84 -1.92", "Mo -3.64 -1.27 -1.91", "Mo -0.03 0.02 -4.05", "Mo -1.84 -6.40 -1.92", "Mo -2.75 0.01 -4.04", "Mo -0.93 2.59 -4.04", "Mo 3.61 -6.41 -1.91", "Mo 1.79 -1.26 -1.83", "Mo -4.58 1.32 -1.91", "Mo 0.87 -2.54 -4.04", "Mo -2.76 -3.82 -1.93", "Mo -0.94 -5.11 -4.06", "Mo 2.65 -3.81 -1.92"]}, "run_times": ["the ground state of a slab in VASP, in PBEsol and then RPBE and then r²SCAN (67 atoms): 2,129 s on 16 vCPUs (AMD EPYC).", "a core hole of a slab in VASP, in PBEsol and then RPBE and then r²SCAN, 4 runs (67 atoms): 2,468 to 3,142 s each on 16 vCPUs (AMD EPYC, Intel Xeon)."]}